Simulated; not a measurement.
{"formula": "Cs2NaNpBr6", "space_group": "Fm-3m", "property": "effective masses", "method": {"name": "r²SCAN+rVV10 without spin–orbit coupling or phonons, as the bare bands' conductivity masses, averaged over each edge's carriers at 300 K", "program": "The DFT code and BoltzTraP2 26.3.1"}, "notes": ["The distance to the next band is the least at one k-point, among the states within 0.1 eV of the edge.", "The masses are averaged over magnetic domains.", "A density-of-states mass is that of one band with both spins which would hold as many carriers.", "Spin–orbit coupling splits a degenerate valence top, and in our tests on nine cubic crystals made the holes' density-of-states mass 1.8 times lighter.", "The moments are held in their order, which a real crystal may have lost at 300 K. Another order, even of nearly the same energy, can halve or double a heavy mass.", "Values are capped at 50 mₑ. A heavier mass is only rough, and the interpolation's noise can make it far too light.", "In reality an actinide's 5f bands are much changed by spin–orbit coupling and by correlation, which are left out, so the figures for any edge that is made of them are only a rough guide.", "The remaining notes are on the crystal's structure and ground state.", "A partly filled 5f shell has several states in r²SCAN, and a calculation can end in one that is up to 0.1 eV per atom above the lowest, with another gap and another ranking of the magnetic orders.", "The ground state's moments on neptunium are the spins alone, without the orbital moments that spin–orbit coupling brings. The real moments on neptunium, and their order, may be quite different, or they may vanish.", "r²SCAN puts the filled 5f levels of neptunium too high and the empty ones too low, so the real gap may be much wider than r²SCAN's, as it was by 1.5 to 2 eV in our tests of three dioxides.", "With spin–orbit coupling a gap in r²SCAN+rVV10 is usually too narrow, so it needn't be nearer the real one than the gap without.", "r²SCAN+rVV10 can choose the wrong magnetic order, or give one to a crystal that really has none."], "caution": "Some of these results are doubtful; see the notes after them.", "structure": {"cell": {"a": 11.389}, "sites": [["Cs", "8c", 0.25, 0.25, 0.25], ["Na", "4a", 0, 0, 0], ["Np", "4b", 0.5, 0.5, 0.5], ["Br", "24e", 0.2488, 0, 0]], "relaxed_in": "r²SCAN+rVV10", "starting_structure": "a calculated one from the Open Quantum Materials Database"}, "values": {"electron_mass_mₑ": "over 50", "electron_density_of_states_mass_mₑ": 21, "effective_density_of_conduction_states_at_300_K_per_cm3": 2.4e+21, "conduction_bottom_at": "L", "distance_to_the_next_conduction_band_of_its_spin_eV": 0.0, "distance_to_the_conduction_bottom_of_the_other_spin_eV": 0.83, "hole_mass_mₑ": 9.7, "hole_density_of_states_mass_mₑ": 12, "effective_density_of_valence_states_at_300_K_per_cm3": 1e+21, "valence_top_at": "Γ", "distance_to_the_next_valence_band_of_its_spin_eV": 0.0, "distance_to_the_valence_top_of_the_other_spin_eV": 2.09}, "ground_state": {"method": "r²SCAN+rVV10", "program": "dft", "energy_above_hull_meV_per_atom": 17, "magnetic_order": "ferromagnetic", "kind_of_order_is_decided_in_this_method": false}, "notes_on_the_results": {"notes": ["Electrons, whose edge lies at L: 64 mₑ in all directions. Their density-of-states mass, that of one band with both spins which would hold as many carriers as all their valleys do, is 21.1 mₑ. Two bands of one spin meet at the edge, to within 5 meV. The other spin's edge lies about 0.83 eV higher.", "The valence band comes within 0.02 eV of its top at L too.", "Two bands of one spin meet at the valence top, to within 5 meV.", "The gap of these bands, 1.88 eV, is well under HSE06's, 3.74, so their edges may be other states than the real ones, or have other shapes.", "The remaining notes are on the crystal's structure and ground state.", "The magnetic order is undecided, since the lowest states are too close to rank with confidence.", "A distortion to a lower symmetry strains the crystal by up to 0.9% and shifts atoms by up to 0.02 Å, which is averaged out in the structure that is given."], "on_the_method": {"known_error": "We have no test on magnets or on bands as narrow as its electrons' and holes', whose masses depend strongly on the functional, and whose real carriers often hop as small polarons."}}, "run_times": {"this_property": ["r²SCAN+rVV10 single point with band energies, 6 runs (10 atoms, 5×5×5 k-mesh, spin-polarised): from 19 s (bands at 1 k-point) to 82 s (bands at 320 k-points) on 16 vCPUs, summing to 4.9 min.", "BoltzTraP2, band interpolation and Boltzmann transport (10 atoms, 7 bands, 180 irreducible k-points): 5 s on 4 vCPUs (AMD EPYC).", "Together these used 79 vCPU-minutes."]}}